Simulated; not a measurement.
{"formula": "SrAlIrO6", "space_group": "P312", "property": "orbital make-up of the electronic states", "method": {"name": "r²SCAN, with Löwdin's projections of the states", "program": "our DFT code", "known_error": "In our tests on 61 crystals, our DFT code and VASP agreed within 0.05 eV on a centre and 1 point on a share nine times in ten, but another choice of orbitals often changes a share by 10 to 60% of itself, and typically moves a centre by 0.1 eV, or by 0.3 for an early metal's d and 0.7 for a metal's p."}, "notes": ["Our DFT code projects the states on free atoms' orbitals, made orthogonal by Löwdin's method, and our own script averages over energy, so counts and shares are approximate.", "A shell's centre is the mean energy of the middle 80% of its filled states, over all its element's atoms, and its marks are the means around their 10% and 90% points. Its count includes its share of the bonds, so a formally empty shell has one too.", "What a shell has below the lowest energy that is counted, as in the 2s bands of N, O and F, is left out, so its count can be short.", "Energies are from the Fermi level, and states are counted down to −12 eV. A shell may have gaps between its marks, so its centre is a mean and needn't be a level. Weight in a distant band can pull a mark far out, and the centre too.", "Densities of states are of both spins, and are converged to about 5%, except beside narrow peaks and in dips. Those at the Fermi level are averaged over about 0.1 eV, so beside a steep edge they take in its tail.", "The rest of the states lies in shells that aren't named, such as most elements' outer s, or in no orbital, as between the atoms. Most metals' empty p shells aren't projected on, so their neighbours' counts and shares take in part of that weight.", "The empty d shell of Sr is projected on for the shares, and not for the counts.", "The d shell of Sr is wide enough to take in part of the neighbours' states, so its weight at the Fermi level can be too high.", "These states are calculated without spin–orbit coupling, which would split Ir 5d.", "The remaining notes are on the crystal's structure and ground state.", "Without a U, r²SCAN can turn an insulating oxide or halide with moments into a metal.", "The magnetic orders were compared without spin–orbit coupling, which is strong on Ir, and can change which is lowest.", "r²SCAN can give a metal moments that are too large, or that the real one lacks, and can choose the wrong order."], "caution": "The crystal's structure or ground state is in some doubt; see the notes after the results.", "values": {"filled_shells": {"Al 3p": {"electrons_per_atom": 0.6, "centre_eV": -4.59, "lower_mark_eV": -7.0, "upper_mark_eV": -1.9}, "Ir 5d": {"electrons_per_atom": 5.9, "centre_eV": -5.71, "lower_mark_eV": -7.1, "upper_mark_eV": -0.9}, "O 2p": {"electrons_per_atom": 4.9, "centre_eV": -3.12, "lower_mark_eV": -6.5, "upper_mark_eV": -1.3}}, "states_at_the_fermi_level_per_eV_per_atom": 0.27, "mean_states_per_eV_per_atom_in_ranges_from_the_fermi_level": {"−1.5 to 0 eV": 0.36, "−0.3 to 0 eV": 0.37, "0 to 0.3 eV": 0.37, "0 to 1.5 eV": 0.3}, "shares_at_the_fermi_level_percent": {"O 2p": 60, "Ir 5d": 35, "Sr 4d": 1, "Al 3p": 1, "the rest": 3}, "states_at_the_fermi_level_per_eV_per_atom_of_its_element": {"Sr 4d": 0.033, "Al 3p": 0.02, "Ir 5d": 0.86, "O 2p": 0.24}}, "structure": {"cell": {"a": 5.034, "c": 5.405}, "sites": [["Sr", "1a", 0, 0, 0], ["Al", "1d", "1/3", "2/3", 0.5], ["Ir", "1f", "2/3", "1/3", 0.5], ["O", "6l", 0.0004, 0.3786, 0.6941]], "relaxed_in": "r²SCAN", "starting_structure": "a calculated one from the Alexandria database"}, "ground_state": {"method": "r²SCAN", "program": "our DFT code", "energy_above_hull_meV_per_atom": 65, "magnetic_order": "antiferromagnetic"}, "notes_on_the_results": {"notes": ["Within 1.5 eV of the Fermi level the density of states, per eV and atom and averaged over about 0.1 eV, is highest (1.14) at the lower end of that range. Within 1.5 eV of the Fermi level it is lowest (0.000) at the upper end of that range.", "The remaining notes are on the crystal's structure and ground state.", "In its magnetic order, a distortion strains the crystal by up to 0.7% and shifts atoms by up to 0.02 Å, which is averaged out in the structure that is given."]}, "run_times": {"this_property": ["Our DFT code, r²SCAN single point with density of states, 2 runs (18 atoms, 200 k-points, 1,500-point k-mesh for the density of states, spin-polarised): 1.7 to 2.2 min each on 16 vCPUs (AMD EPYC).", "Of these, the runs added for the analysis of the shells (methods run: r²SCAN) used 28 vCPU-minutes.", "Of these, the runs added for the analysis of the Fermi level (methods run: r²SCAN) used 35 vCPU-minutes.", "A calculation may also rest on runs that weren't added for it."]}}